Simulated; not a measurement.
{"formula": "C18H15NO5", "space_group": "Cc", "property": "effective masses", "method": {"name": "r²SCAN+rVV10 without spin–orbit coupling or phonons, as the bare bands' conductivity masses, averaged over each edge's carriers at 300 K", "program": "The DFT code and BoltzTraP2 26.3.1"}, "notes": ["A carrier's mass is the harmonic mean over directions.", "The distance to the next band is the least at one k-point, among the states within 0.1 eV of the edge.", "A density-of-states mass gives the effective density of states at 300 K, and can lie under the conductivity mass where a band isn't parabolic.", "Values are capped at 50 mₑ. A heavier mass is only rough, and the interpolation's noise can make it far too light.", "Coordinates of k are in the reciprocal axes of the conventional cell.", "The remaining notes are on the crystal's structure and ground state.", "In a crystal of molecules, the gap in r²SCAN+rVV10 was typically 35 to 45% narrower than by G₀W₀ in our tests."], "caution": "Some of these results are doubtful; see the notes after them.", "values": {"electron_mass_mₑ": 20, "electron_masses_by_direction_mₑ": {"at 2° from c": 9.1, "along b": "over 50", "at 2° from the normal to the bc plane": "over 50"}, "electron_density_of_states_mass_mₑ": 13, "effective_density_of_conduction_states_at_300_K_per_cm3": 1.2e+21, "conduction_bottom_at": "Γ", "distance_to_the_next_conduction_band_eV": 0.0, "hole_mass_mₑ": "over 50", "hole_masses_by_direction_mₑ": {"along c": 26, "normal to the bc plane": "over 50", "along b": "over 50"}, "hole_density_of_states_mass_mₑ": 19, "effective_density_of_valence_states_at_300_K_per_cm3": 2.1e+21, "valence_top_at": "Γ", "distance_to_the_next_valence_band_eV": 0.0}, "structure": {"cell": {"a": 12.568, "b": 12.665, "c": 9.694, "beta": 102.78}, "sites": [["C", "4a", 0, -0.0103, 0], ["C", "4a", 0.0249, 0.4805, 0.5346], ["C", "4a", 0.0353, 0.0766, 0.0861], ["C", "4a", 0.1137, 0.2944, 0.7187], ["C", "4a", 0.1163, 0.2907, 0.4593], ["C", "4a", 0.1442, 0.4618, 0.5872], ["C", "4a", 0.1657, 0.3422, 0.6027], ["C", "4a", 0.3031, -0.0099, 0.9221], ["C", "4a", 0.3134, 0.4742, 0.5125], ["C", "4a", 0.335, 0.2545, 0.1957], ["C", "4a", 0.3497, 0.3853, 0.5951], ["C", "4a", 0.361, 0.0831, 0.5169], ["C", "4a", 0.3551, 0.0782, 0.8823], ["C", "4a", 0.3898, 0.4643, 0.9637], ["C", "4a", 0.4506, 0.288, 0.2573], ["C", "4a", 0.4597, 0.3607, 0.6331], ["C", "4a", 0.4715, 0.0677, 0.5736], ["C", "4a", 0.4656, 0.0904, 0.9383], ["H", "4a", 0.0578, 0.0593, 0.4615], ["H", "4a", 0.1212, 0.0966, 0.1161], ["H", "4a", 0.1744, 0.4991, 0.691], ["H", "4a", 0.1837, 0.4283, 0.9463], ["H", "4a", 0.217, 0.0222, 0.3778], ["H", "4a", 0.282, 0.2869, 0.2603], ["H", "4a", 0.3199, 0.1521, 0.5451], ["H", "4a", 0.3122, 0.1369, 0.8095], ["H", "4a", 0.3075, 0.2824, 0.0872], ["H", "4a", 0.3274, 0.1686, 0.1967], ["H", "4a", 0.3615, 0.3956, 0.8991], ["H", "4a", 0.4609, 0.3735, 0.2589], ["H", "4a", 0.4824, 0.2567, 0.3629], ["H", "4a", 0.4852, 0.2937, 0.7014], ["H", "4a", 0.5175, 0.1236, 0.6483], ["O", "4a", 0.0165, 0.3242, 0.3905], ["O", "4a", 0.0181, 0.2524, 0.6634], ["O", "4a", 0.1578, 0.298, 0.8429], ["O", "4a", 0.1605, 0.2223, 0.4071], ["O", "4a", 0.2781, 0.3201, 0.6451], ["N", "4a", 0.2022, 0.4969, 0.481]], "relaxed_in": "r²SCAN+rVV10", "starting_structure": "a measured one from the Crystallography Open Database"}, "ground_state": {"method": "r²SCAN+rVV10", "program": "dft", "energy_above_hull_meV_per_atom": 234, "magnetic_order": "none"}, "notes_on_the_results": {"notes": ["Electrons, whose edge lies at Γ: 9.09 mₑ at 2° from c, 51 along b and 54 at 2° from the normal to the bc plane, with a harmonic mean of 20.2. Their density-of-states mass, with all bands and valleys, is 13.1 mₑ. At the edge's own wavevector, the next band lies 0.03 eV higher. Among the states within 0.1 eV of the edge, that vertical distance falls to zero.", "Holes, whose edge lies at Γ: 25.5 mₑ along c, 940 normal to the bc plane and 1400 along b, with a harmonic mean of 73. Their density-of-states mass, with all bands and valleys, is 18.9 mₑ. At the edge's own wavevector, the next band lies 0.05 eV lower. Among the states within 0.1 eV of the edge, that vertical distance falls to zero.", "HSE06 puts the conduction bottom at zone-boundary point k = (0.5, 0.5, 0), so the electrons' masses may differ from these.", "HSE06 puts the valence top at zone-boundary point k = (0.5, 0.5, 0), so the holes' masses may differ from these.", "The remaining notes are on the crystal's structure and ground state.", "Its volume ends 7% smaller than in the measured structure from which it began. The calculation leaves out thermal and zero-point expansion."], "on_the_method": {"known_error": "We have no test on crystals of molecules or on bands as narrow as its electrons' and holes', whose masses depend strongly on the functional, and whose real carriers often hop as small polarons."}}, "run_times": {"this_property": ["r²SCAN+rVV10 single point with band energies, 4 runs (78 atoms, 18 k-points): from 52 s (bands at 24 k-points) to 5.0 min (bands at 320 k-points) on 16 vCPUs, summing to 10 min.", "BoltzTraP2, band interpolation and Boltzmann transport (78 atoms, 6 bands, 116 irreducible k-points): 3 s on 4 vCPUs (AMD EPYC).", "Together these used 2.7 vCPU-hours."]}}